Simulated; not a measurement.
{"formula": "Sr2VS4", "space_group": "Pnma", "property": "band gap", "method": {"name": "HSE06, without phonons or spin–orbit coupling", "program": "dft", "known_error": "In our tests on 44 magnetic insulators of 3d metals, HSE06 missed the measured gap, mostly an edge of absorption, by 0.7 eV on average, and was usually too wide."}, "notes": ["The least direct gap is taken within one spin.", "HSE06's band edges were sought on its k-mesh, at points where the ground state's bands lie at or near their edges, and where its own levels pointed to a narrower gap. So a place that symmetry doesn't fix is usually taken from those bands, and is only rough.", "HSE06 can open a false gap in a magnetic chalcogenide, pnictide or intermetallic compound of V, Cr, Fe, Co or Ni that is really a metal, or make a real gap far too wide: in one of our tests three times the measured one.", "Coordinates of k are in the reciprocal axes of the conventional cell.", "The remaining notes are on the crystal's structure and ground state.", "Without a U, r²SCAN can turn an insulating sulfide or selenide with moments into a metal, as r²SCAN did GaV₄S₈ in our tests, though most such metals had no gap in HSE06 either.", "r²SCAN can give a metal moments that are too large, or that the real one lacks, and can choose the wrong order."], "values": {"band_gap_eV": 1.26, "gap_type": "indirect", "valence_top_at": "near k = (0.33, 0, 0)", "conduction_bottom_at": "Γ", "least_direct_gap_eV": 1.3, "least_direct_gap_at": "near k = (0.33, 0, 0)"}, "structure": {"cell": {"a": 8.629, "b": 6.606, "c": 12.123}, "sites": [["Sr", "4c", 0.0221, 0.25, 0.1742], ["Sr", "4c", 0.3756, 0.25, 0.9329], ["V", "4c", 0.2795, 0.25, 0.573], ["S", "4c", 0.0331, 0.25, 0.9161], ["S", "4c", 0.1907, 0.25, 0.4024], ["S", "8d", 0.1684, 0.508, 0.6518]], "relaxed_in": "r²SCAN", "starting_structure": "a calculated one from the Open Quantum Materials Database"}, "ground_state": {"method": "r²SCAN", "program": "dft", "energy_above_hull_meV_per_atom": 75, "band_gap_eV": 0.0, "magnetic_order": "ferromagnetic"}, "notes_on_the_results": {"notes": ["At their nearest, the two edges' k-points lie 0.24 Å⁻¹ apart.", "Both edges belong to the majority spin.", "The structure was relaxed as a metal's, since r²SCAN leaves it no gap.", "The remaining notes are on the crystal's structure and ground state.", "The ground state's Fermi level lies about 0.4 eV above a gap of about 1.0 eV, with 4 electrons between them for every 28 atoms."]}, "run_times": {"this_property": ["HSE06 single point with band energies (28 atoms, 24 k-points, bands at 7 k-points, spin-polarised): 86 s on 32 vCPUs (Intel Xeon)."]}}